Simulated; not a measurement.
{"formula": "Mn4ZnSnC2", "space_group": "P-6m2", "property": "electric field gradients and quadrupole couplings", "method": {"name": "r²SCAN", "program": "dft", "known_error": "In our tests on 74 crystals, none a known magnet or with a U, 83 quadrupole couplings lay typically 10% from the measured ones, but small ones can be far off, and in four salts with nearly degenerate d orbitals Fe's Mössbauer splittings were mostly 1.6 to 3 times too large."}, "notes": ["The gradients are for atoms at rest. Vzz is the tensor's principal value of largest size. A coupling is the size of eQVzz/h, for the isotope's tabulated quadrupole moment Q (Stone, IAEA, INDC(NDS)-0833, 2021). A site's number counts its element's sites in the structure's order.", "Spin–orbit coupling is left out, which can move the gradients at and beside Sn. In our tests it moved some heavy elements' by next to nothing, and Bi's in Bi₂Se₃ by over half.", "The gradients are those of the magnetic state, whose order, uneven filling of the orbitals or slight distortion can give a site a gradient or an asymmetry that the structure's symmetry forbids. Where it makes a site's atoms differ, the largest is given. An NQR line leaves out the hyperfine field of that order, which would split it.", "The remaining notes are on the crystal's structure and ground state.", "r²SCAN puts grey tin, the reference for Sn, about 0.1 eV per atom too far below white tin, the metal (against the real difference in Mehl et al., arXiv:2010.07168). So a metal's formation energy can be about 0.1 eV too high for each Sn atom, as our fit to measured intermetallics also finds, with a wide scatter. That changes its energy above the hull only where elemental Sn is a competing phase.", "r²SCAN can give a metal moments that are too large, or that the real one lacks, and can choose the wrong order."], "caution": "Some of these results are doubtful; see the notes after them.", "structure": {"cell": {"a": 2.983, "c": 12.966}, "sites": [["Mn", "2g", 0, 0, 0.32], ["Mn", "2h", "1/3", "2/3", 0.1611], ["Zn", "1a", 0, 0, 0], ["Sn", "1d", "1/3", "2/3", 0.5], ["C", "2i", "2/3", "1/3", 0.2387]], "relaxed_in": "r²SCAN", "starting_structure": "a calculated one from the Open Quantum Materials Database"}, "values": {"sites": {"Mn1": {"Vzz_1e21_V_per_m2": 0.35, "asymmetry": 0.0, "Vzz_axis": "along c", "isotope": "55Mn", "quadrupole_coupling_size_MHz": 2.8, "highest_NQR_line_MHz": 0.84}, "Mn2": {"Vzz_1e21_V_per_m2": -0.18, "asymmetry": 0.0, "Vzz_axis": "along c", "isotope": "55Mn", "quadrupole_coupling_size_MHz": 1.4, "highest_NQR_line_MHz": 0.42}, "Zn": {"Vzz_1e21_V_per_m2": -5.87, "asymmetry": 0.0, "isotope": "67Zn", "quadrupole_coupling_size_MHz": 17.3, "highest_NQR_line_MHz": 5.2}, "Sn": {"Vzz_1e21_V_per_m2": -15.5, "asymmetry": 0.0}, "C": {"Vzz_1e21_V_per_m2": 0.47, "asymmetry": 0.0}}}, "ground_state": {"method": "r²SCAN", "program": "dft", "energy_above_hull_meV_per_atom": 102, "magnetic_order": "antiferromagnetic"}, "notes_on_the_results": {"notes": ["At Mn1, a coarser mesh of k-points changes the gradient by 9%.", "At Mn2, a coarser mesh of k-points changes the gradient by 6%.", "By Löwdin's projections, Mn1's d orbitals hold 5.74 electrons, and dxy + dx²−y² − (dxz + dyz)/2 − dz² is −0.01, with z along the axis of Vzz; Mn2's d orbitals hold 5.75 electrons, and dxy + dx²−y² − (dxz + dyz)/2 − dz² is −0.04, with z along the axis of Vzz. These counts move charge from anions to cations, so they compare only between sites with like neighbours, and to about 0.03 electron. A positive imbalance makes Vzz more positive, but uneven p orbitals, which aren't counted, often outweigh it.", "At Zn, Sn and C, a coarser mesh of k-points may change the gradient by up to a quarter, or by 0.04 × 10²¹ V/m² where it is small."]}, "run_times": {"this_property": ["r²SCAN single point with electric field gradients, 2 runs (16 atoms, spin-polarised): 37 s (578 k-points) and 45 s (1,323 k-points) on 16 vCPUs (AMD EPYC).", "r²SCAN single point (16 atoms, 648 k-points, spin-polarised): 48 s on 16 vCPUs (AMD EPYC).", "Together these used 35 vCPU-minutes."]}}